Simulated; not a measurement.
{"formula": "BiCrBO5", "space_group": "C2/c", "property": "band gap", "method": {"name": "HSE06, without phonons or spin–orbit coupling", "program": "dft", "known_error": "In our tests on 44 magnetic insulators of 3d metals, HSE06 missed the measured gap, mostly an edge of absorption, by 0.7 eV on average, and was usually too wide."}, "notes": ["The least direct gap is taken within one spin.", "Spin–orbit coupling, which is left out, may narrow or close this gap.", "In our tests on 266 insulators with bismuth, it took 0.45 eV off the gap in the median, and up to 1.7.", "HSE06's band edges were sought on its k-mesh, at points where the ground state's bands lie at or near their edges, and where its own levels pointed to a narrower gap. So a place that symmetry doesn't fix is usually taken from those bands, and is only rough.", "HSE06 can hold up moments and open a false gap in a compound that is really a metal, as many with one d electron or a mixed valence are.", "HSE06 with spin–orbit coupling isn't set up here for magnets.", "Coordinates of k are in the reciprocal axes of the conventional cell.", "The remaining notes are on the crystal's structure and ground state.", "r²SCAN+U can choose the wrong magnetic order, or give one to a crystal that really has none."], "caution": "The crystal's structure or ground state is in some doubt; see the notes after the results.", "values": {"band_gap_eV": 0.55, "gap_type": "indirect, but nearly direct", "valence_top_at": "near k = (0.72, 0, −0.36)", "conduction_bottom_at": "Γ", "least_direct_gap_eV": 0.56, "least_direct_gap_at": "Γ", "band_gap_with_spin_orbit_eV": null, "sizes_of_the_largest_moments_within_atomic_spheres_μB": {"Cr": 1.76, "O": 0.13}}, "structure": {"cell": {"a": 6.327, "b": 8.42, "c": 6.712, "beta": 112.48}, "sites": [["Bi", "4e", 0, 0.3434, 0.25], ["Cr", "4a", 0, 0, 0], ["B", "4e", 0, 0.6847, 0.25], ["O", "4e", 0, 0.0704, 0.25], ["O", "8f", 0.0969, 0.216, 0.6215], ["O", "8f", 0.1746, 0.4242, 0.908]], "relaxed_in": "r²SCAN+U (U = 1 eV on Cr)", "starting_structure": "a calculated one from the Alexandria database"}, "ground_state": {"method": "r²SCAN+U", "program": "dft", "energy_above_hull_meV_per_atom": 101, "band_gap_eV": 0.0, "band_gap_with_spin_orbit_eV": 0.0, "magnetic_order": "ferromagnetic"}, "notes_on_the_results": {"notes": ["Both edges belong to the majority spin.", "The structure was relaxed as a metal's, since r²SCAN+U leaves it no gap.", "The remaining notes are on the crystal's structure and ground state.", "The crystal comes out as a metal with its U, which suits insulators: a U favours moments, and an order of charges or orbitals that would open a gap can be missed."]}, "run_times": {"this_property": ["HSE06 single point with band energies, 3 runs (16 atoms, 100 k-points, spin-polarised): from 64 s (bands at 5 k-points) to 97 s (bands at 11 k-points) on 16 vCPUs (AMD EPYC), summing to 3.9 min.", "PBEsol+U single point, 4 runs (16 atoms, 18 k-points, spin-polarised): 7 to 9 s each on 4 vCPUs (AMD EPYC), summing to 33 s.", "PBEsol+U search for the lowest filling of the orbitals (16 atoms, 18 k-points, spin-polarised, light settings): 11 s on 4 vCPUs (AMD EPYC).", "Together these used 66 vCPU-minutes."]}}